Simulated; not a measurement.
{"formula": "La2CuBi4", "space_group": "P-4m2", "property": "Bader charges", "method": {"name": "r²SCAN+rVV10, with Bader's analysis of the density", "program": "our DFT code", "known_error": "In our tests on over 100 crystals, our DFT code's and VASP's mean charges of an element differed by 0.01 e in the median, and by about 0.3 e at most, in perchlorates, where our DFT code's match a calculation with all the electrons."}, "notes": ["Sites are numbered by element in the order of the structure's list, and are given only where an element's atoms differ by 0.05 e or more.", "A Bader charge is not an oxidation state: in a salt it's usually smaller, and in an alloy it also counts how the atoms share the space.", "Our own script averages the atoms' charges, and gives any maximum of the density on a bond between two like atoms of a non-metal or metalloid to those atoms.", "Electrons between the atoms, as in an electride, count as an atom's unless the density has a maximum there.", "The values leave out spin–orbit coupling."], "structure": {"cell": {"a": 4.572, "c": 9.888}, "sites": [["La", "2g", 0, 0.5, 0.2305], ["Cu", "1a", 0, 0, 0], ["Bi", "1c", 0.5, 0.5, 0.5], ["Bi", "1d", 0, 0, 0.5], ["Bi", "2g", 0, 0.5, 0.8606]], "relaxed_in": "r²SCAN+rVV10", "starting_structure": "a calculated one, made by putting other elements into a structure from the Materials Project or the Crystallography Open Database and relaxing it with the learned potential PET-OMat"}, "values": {"mean_charges_e": {"La": 1.47, "Cu": -0.31, "Bi": -0.66}, "charges_of_unlike_sites_e": {"Bi1": -0.51, "Bi2": -0.52, "Bi3": -0.8}, "mean_basin_volumes_Å3": {"La": 23.8, "Cu": 16.6, "Bi": 35.6}}, "ground_state": {"method": "r²SCAN+rVV10", "program": "our DFT code", "energy_above_hull_meV_per_atom": 10, "magnetic_order": "none"}, "run_times": {"this_property": ["Our DFT code, r²SCAN+rVV10 single point with Bader charges (7 atoms, 432 k-points): 35 s on 4 vCPUs (AMD EPYC)."]}}